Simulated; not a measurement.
{"fragment": "AlCl", "formula": "AlCl", "face": "Ni(111)", "about": "Part of a network of reactions for the thermal atomic layer deposition of Ni on itself. The slab was cut from the crystal at rev-vdW-DF2's lattice (a = 3.497 Å), and is 6.1 Å thick, with its lowest 50% of atoms held. It's a magnet in rev-vdW-DF2, with up to 0.7 μB on an atom, and the learned potentials that proposed its structures take no spin. In rev-vdW-DF2's tests of this slab with Cl, CO and an adatom, a finer k-mesh than the energies' moved an energy of adsorption by up to 0.01 eV (0.8%), a wider cell (where the site was the same) by 0.007 eV (0.4%), and more held layers by 0.01 eV (0.6%), where the percentages are of those energies' mean size. r²SCAN+rVV10 makes the clean slab a stronger magnet than rev-vdW-DF2 does (0.81 μB an atom against 0.65), and can stand apart on it: counted from CH₄ and H₂, it puts a C atom 0.48 eV higher, against at most 0.13 on the pure metals without spin.", "method": "Plane-wave PAW DFT. rev-vdW-DF2 made the structures and vibrations, from starts that learned potentials proposed, and r²SCAN+rVV10, optB88-vdW and RPBE are single points on those structures. optB88-vdW is close kin to rev-vdW-DF2, so their agreement shows little, and RPBE has no dispersion, so it binds large fragments too weakly. A star marks what is adsorbed. Each fragment is alone in its cell on a clean face, where a film that grows is crowded and rough. Energies are electronic, with no zero-point energy unless they say so. The slab is Ni64, with its lowest 32 atoms held, in a cell of 0.85 nm² by 22.5 Å, with a dipole correction. Its k-mesh is 2×2 shifted for structures and 3×3 shifted for energies, which are extrapolated from a Gaussian smearing of 0.2 eV. Each energy had a search for lower electronic states. rev-vdW-DF2's also tested for a magnet, and the other methods have spin only where it found one. Free molecules and solids were relaxed in rev-vdW-DF2 too, in cells and meshes of their own, and each method has one cutoff for them and the slab. Atoms count as bonded within 1.22 times the sum of their covalent radii plus 0.1 Å, and hollows of different stacking aren't told apart. Wavenumbers are with the slab held still, so by the reduced mass the stretch of a bond to one of its atoms is too low, by up to about half where that atom is much the lighter.", "search": "The learned potential PET-MAD relaxed 40 starts, which were made by docking it at random sites. It then tried 16 changes to the lowest. Another learned potential relaxed 48 more starts. DFT relaxed 3 of the proposed structures.", "known_errors": ["Against 9 binding energies of H, O and small molecules on Ru, Rh and Ir, derived from measurements, the mean absolute error was 0.33 eV (29% of the mean size) in rev-vdW-DF2, 0.49 (43%) in r²SCAN+rVV10, 0.33 (29%) in optB88-vdW and 0.29 (25%) in RPBE. In rev-vdW-DF2, all of them were too strong. RPBE's error is mostly that of NH₃ and two alkanes, which it binds too weakly or not at all. In rev-vdW-DF2, 7 differences between them of over 0.2 eV (0.61 on average) were 25% off, and 100% had the right sign. So rev-vdW-DF2 missed our pass mark (0.2 eV and 25%, with differences under 50% off and 85% right in sign). Trends between faces are barely tested. No measured case had a halogen, a precursor or a large ligand, or was on Mo or a compound.", "In all 26 whole reactions that were checked against tabulated enthalpies (of metal halides, carbonyls and RuO₄), all four methods put the way from the gaseous precursor to the film too far uphill, by a mean 1.6 to 1.9 eV a molecule (47% to 57% of the mean size). Their spread doesn't show this error, and how it's shared among the steps is unknown.", "A random 75 early fragments were searched again, about three times as hard and from another seed. In rev-vdW-DF2 that found a state over 0.1 eV lower (3% of a mean formation energy) in 6 of them, by at most 0.8 eV. The larger ones among them had had about 50 to 65 starts on PET-MAD, where later ones have 112."], "first_starts_that_became_something_else_on_PET-MAD": {"Al* + Cl*": 8}, "adsorption_energy_eV": {"reaction": "AlCl(g) → AlCl*", "rev-vdW-DF2": -2.95, "r²SCAN+rVV10": -3.3, "optB88-vdW": -2.91, "RPBE": -2.49, "range": "0.81 eV, 28% of their mean size (0.39 eV without RPBE)", "signs": "agree"}, "formation_energy_eV": {"reaction": "Al(solid) + HCl(g) → AlCl* + 0.5 H2(g)", "rev-vdW-DF2": -2.56, "r²SCAN+rVV10": -2.53, "optB88-vdW": -2.71, "RPBE": -2.16, "range": "0.55 eV, 22% of their mean size (0.18 eV without RPBE)", "signs": "agree"}, "desorption": {"about": "Whole, by detailed balance with an ideal gas, assuming that every collision sticks with no barrier, on 15 sites a nm². It may react sooner. The adsorbate's atoms vibrate harmonically on a rigid slab, with imaginary modes and those under 50 cm⁻¹ raised to that, which understates the entropy of what is loosely bound.", "°C": [200, 300, 400], "rev-vdW-DF2_zero_point_change_on_adsorbing_eV": 0.04, "free_energy_of_adsorption_at_10_Pa_eV": {"rev-vdW-DF2": [-1.78, -1.55, -1.32], "r²SCAN+rVV10": [-2.13, -1.9, -1.67], "optB88-vdW": [-1.74, -1.51, -1.28], "RPBE": [-1.33, -1.1, -0.87]}, "log10_rate_constant_per_s": {"rev-vdW-DF2": [-14.9, -9.7, -5.9], "r²SCAN+rVV10": [-18.7, -12.7, -8.6], "optB88-vdW": [-14.5, -9.3, -5.7], "RPBE": [-10.1, -5.7, -2.6], "range": [8.6, 7.0, 6.0], "range_without_RPBE": [4.2, 3.4, 2.9]}}, "in_rev-vdW-DF2": {"bonded": "Al to 3 Ni", "bonds_to_the_slab_Å": {"Al1–Ni(s)": [2.35, 2.35, 2.35]}, "own_bonds_Å": {"Al1–Cl2": 2.09}, "bader_charge_e": 1.0, "bader_charges_e": {"Al1": 1.8, "Cl2": -0.79}, "work_function_eV": {"clean": 5.33, "with_it": 5.59}, "d_band_centre_of_the_bonded_atoms_when_clean_eV": -1.46, "moment_of_the_cell_μB": {"clean": 41.45, "with_it": 40.51}, "largest_move_of_a_slab_atom_Å": 0.03, "wavenumbers_cm-1": "44 44 132 132 192 574", "structure_Å": "Al1 0.00 0.00 1.85; Cl2 0.00 0.00 3.94; Ni(s) -1.26 -0.73 0.00; Ni(s) 1.26 -0.73 0.00; Ni(s) 0.00 1.46 0.00"}, "run_times": ["a search for a fragment's poses with the learned potential PET-MAD (66 atoms): 145 s on 16 vCPUs (AMD EPYC).", "relaxations with a learned potential, and not DFT (66 atoms): 8 s on one shared H100.", "rev-vdW-DF2 relaxation of a slab, 4 runs (64 to 66 atoms): 78 to 218 s each on 16 vCPUs (AMD EPYC, Intel Xeon).", "rev-vdW-DF2 single point on a slab, with a search for lower electronic states, 3 runs (64 to 66 atoms): 145 to 520 s each on 16 vCPUs (AMD EPYC, Intel Xeon).", "r²SCAN+rVV10 single point on a slab, with a search for lower electronic states, 2 runs (64 to 66 atoms): 550 to 907 s each on 16 vCPUs (Intel Xeon).", "optB88-vdW single point on a slab, with a search for lower electronic states, 2 runs (64 to 66 atoms): 158 to 306 s each on 16 vCPUs (AMD EPYC, Intel Xeon).", "RPBE single point on a slab, with a search for lower electronic states, 2 runs (64 to 66 atoms): 316 to 715 s each on 16 vCPUs (Intel Xeon).", "rev-vdW-DF2 force constants of an adsorbate by finite differences in the DFT code (66 atoms): 643 s on 16 vCPUs (Intel Xeon)."]}